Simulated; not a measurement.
{"property": "core-level binding energies and their shifts (XPS)", "surface": "Si(100)-(2×1), with one F on each dimer atom", "species": "GaMe3 (trimethylgallium), after a reaction on the surface. It is split into C2H6Ga (bonded to the surface's Si) and CH3 (bonded to the surface's Si). Within the adsorbate 1 Ga–C bond opened. Within the slab 1 Si–Si and 1 Si–F bonds opened and 1 Si–F bond formed.", "structure_from": "r²SCAN+rVV10 in our DFT code relaxed it, after a search with a learned potential. That search was for the whole adsorbate and met this product on the way, so other products may lie lower, and the barrier to it wasn't calculated. In that functional it lies at -1.22 eV from the clean slab and the free adsorbate.", "series": ["Core levels of the products of the adsorption of the compounds MMe3 on Si(100)-(2×1), with one F on each dimer atom, changing the central atom M", "Core levels of the products of the adsorption of GaMe3 on Si(100), changing how the surface is ended"], "slab": "The slab was cut from the bulk crystal, with 7 atomic layers and an H-capped back. The lowest 2 layers and their H are held. Here its cell has 56 Si, 25 H, 8 F, Ga and 3 C in all, on 1.18 nm², which makes 0.85 of the added species per nm².", "definition": "A binding energy is the energy that takes one electron out of that atom's core shell, with the other electrons relaxed and the nuclei held, as in the main line of an X-ray photoelectron spectrum (XPS). It counts from the clean face's vacuum level, with the substrate's own lines held where they are on the clean face, as spectra are aligned in practice. A measured spectrum counts from the sample's Fermi level, and so lies several eV lower, so it's the distances between the lines here, the substrate's included, that compare with one. A shift is this line less the other, so that a positive one is a higher binding energy. Its initial-state part is the change in the depth of the shell's Kohn–Sham level without a hole, and its final-state part is the rest, which is negative where the hole is better screened. Satellites, multiplets and vibrations are left out.", "method": "Plane-wave PAW DFT in VASP 6.6.1, in r²SCAN, HSE06 and PBEsol, all on that one structure, with a cutoff of 450 eV, real-space projectors, Gaussian smearing of 0.05 eV, a shifted 2×2 mesh, and the Coulomb kernel cut off across the vacuum. The PAW files are Si_GW, H, F, Ga_d and C. Each energy is the difference of two self-consistent total energies, with and without the hole (ΔSCF). The hole is spherical and has no spin, and the rest of the core is frozen. The runs have no spin. The electron leaves the slab. Our own classical correction turns the thin slab, with a hole in every cell, into a thick solid with one hole. It treats the hole as a charge in a layered dielectric (after Komsa and Pasquarello, Phys. Rev. Lett. 110, 095505, 2013), whose permittivity is the slab's own answer to a field in r²SCAN. With a hole the bands' fillings are held, with few or no empty bands, so VASP's warnings of too few bands and of their order are expected. The energy is minimised until a step gains under 3 meV, or for at most 16 steps (twice, if those still gain over 30), in PBEsol from the ground state's orbitals, and then in each other functional from the last one's. That aims at the state which grows out of the ground state, though where the hole pulls an empty level down, electrons can drift into it. HSE06 took one point of that mesh, plus r²SCAN's change from there to the whole mesh. Charges are Bader's, from critic2, and count the hole's own. They're only a rough guide to a shift, since a hole makes its atom's basin swell, and the border between two atoms of one element moves easily. So a species' gain of Bader electrons overstates what the hole draws from the slab, most of all where its atom is bonded to the surface. A bond here is a distance within about 0.4 Å of the sum of two covalent radii.", "scale": "The calculation gives only differences, so each functional is made to match one measured line of each element, which no shift depends on: Ga 2p3/2 at 1116.4 eV from the Fermi level in gallium (as given by the X-Ray Data Booklet), with HSE06 made to match r²SCAN on GaMe3 gas instead; C 1s at 290.84 eV in CH4 gas (as given by Wang and Chong, 2025); Si 2p3/2 at 107.1 eV in SiH4 gas (our estimate from the 107.3 eV that Ozaki et al., 2016 give for Si 2p, which we take for the doublet's centre); F 1s at 694.31 eV in HF gas (as given by Beach, 1985). ", "known_errors": "Our lab check was on bare and ended faces of Si, Ge, diamond and SiC, small organic molecules on Si and Ge, and bare III–V faces. r²SCAN missed 31 measured shifts between two lines of one element in one sample by 0.12 eV on average, or 25% of their mean size (HSE06 by 0.12 eV and PBEsol by 0.14 eV), and by 0.6 at most, and had the right sign in 24 of the 25 of 0.2 eV or more. It missed 6 distances between lines of unlike elements by 0.17 eV on average, or 0.06% (HSE06 by 0.16 eV and PBEsol by 0.24 eV), and by 0.3 at most. In a change of those from one species or surface to another it missed by 0.23 eV, or 25% of the changes' mean size. That met our own marks. It had no case like this one, with such a species on this sort of substrate, so these values' errors may be larger. The scale of Ga is set in a metallic crystal, and carries over to other materials less well. On such scales r²SCAN's binding energies of gases were off from measurements by -0.1 to +0.1 eV for Sn, -1.2 to -0.3 eV for Ti, -1.1 to -0.3 eV for Cr, +0.3 to +0.4 eV for Fe and +0.2 to +0.9 eV for Co (at most 0.3%), and no other element was tested. A distance between such a line and another element's has that error too, and shifts between like compounds should be surer. On the molecules by which we chose the PAW files, r²SCAN's shifts differed on average from those of all-electron PySCF, whose whole core relaxes, by 0.04 eV for Ga (2%; 4 molecules; 0.29 eV in the final-state part alone), 0.05 eV for C (1%; 10 molecules; 0.03 eV in the final-state part alone), 0.18 eV for Si (7%; 6 molecules; 0.11 eV in the final-state part alone) and 0.03 eV for F (3%; 8 molecules; 0.01 eV in the final-state part alone). In tests on a few insulators and semiconductors, a line moved by 0.03 eV on average and 0.16 at most with the holes twice as far apart, at the same coverage (21 holes, in PBEsol); by 0.03 eV on average and 0.10 at most with a thicker slab (9 holes, in PBEsol); by 0.01 eV on average and 0.08 at most with a finer k-mesh (15 holes, in PBEsol); by 0.03 eV on average and 0.13 at most with a cutoff of 600 eV and exact projectors (9 holes, in r²SCAN). No shift of a surface species from a free molecule was checked against measurements, and such a one also has the error of the face's vacuum level. The lines are for this coverage, and include the field of the species in the other cells. In three PBEsol tests outside metals, a quarter of the coverage moved a line by 0.14 to 0.37 eV, or 14 to 27% of the species' change to the vacuum level. A line also depends on its structure: bonds 0.02 Å shorter moved one molecule's Hf 4f by 0.22 eV.", "substrate": {"about": "Its own lines are of a hole on one atom near the clean slab's middle, which is only 6 Å under its outermost atoms, moved by their initial-state shifts to the mean of that element's atoms there.", "binding_energy_eV": {"Si 2p3/2": {"r²SCAN": 105.54, "HSE06": 105.72, "PBEsol": 105.63}}, "standard_deviation_of_those_atoms'_levels_in_r²SCAN_eV": {"Si": 0.11}, "electronic_permittivity_in_the_slab's_middle_in_r²SCAN": 11.1, "change_of_the_vacuum_level_from_the_clean_face's_in_r²SCAN_eV": -0.77}, "lines": [{"line": "Ga 2p3/2", "atom": "Ga1", "which_is": "Ga in C2H6Ga, bonded to 2 C, and to Si of the surface", "atoms_like_it_with_itself": 1, "bond_lengths_ang": {"C": [1.95, 1.95], "surface Si": [2.43]}, "height_over_the_clean_face's_outermost_heavy_atom_ang": 0.9, "binding_energy_eV": {"r²SCAN": 1122.83, "HSE06": 1122.86, "PBEsol": 1122.68}, "shifts": [{"from": "free GaMe3's Ga bonded to 3 C", "eV": {"r²SCAN": -0.33, "HSE06": -0.3, "PBEsol": -0.39}, "initial-state_part_in_r²SCAN_eV": 1.67, "final-state_part_in_r²SCAN_eV": -2.0}], "in_r²SCAN": {"bader_charge_without_and_with_the_hole_e": [1.07, 1.1], "species'_gain_of_bader_electrons_with_the_hole": 0.59, "correction_for_the_hole's_images_already_included_eV": 2.83}}, {"line": "C 1s", "atom": "C2", "which_is": "C in CH3, bonded to 3 H, and to Si of the surface", "atoms_like_it_with_itself": 1, "bond_lengths_ang": {"H": [1.09, 1.09, 1.09], "surface Si": [1.89]}, "height_over_the_clean_face's_outermost_heavy_atom_ang": -0.4, "binding_energy_eV": {"r²SCAN": 289.64, "HSE06": 289.71, "PBEsol": 289.63}, "shifts": [{"from": "free GaMe3's C bonded to 3 H and Ga", "eV": {"r²SCAN": 0.07, "HSE06": 0.11, "PBEsol": -0.05}, "initial-state_part_in_r²SCAN_eV": 2.07, "final-state_part_in_r²SCAN_eV": -2.0}], "in_r²SCAN": {"bader_charge_without_and_with_the_hole_e": [-0.58, -1.41], "species'_gain_of_bader_electrons_with_the_hole": 0.24, "correction_for_the_hole's_images_already_included_eV": 2.6}}, {"line": "C 1s", "atom": "C3", "which_is": "C in C2H6Ga, bonded to 3 H and Ga", "atoms_like_it_with_itself": 2, "bond_lengths_ang": {"H": [1.09, 1.09, 1.09], "Ga": [1.95]}, "height_over_the_clean_face's_outermost_heavy_atom_ang": 1.8, "binding_energy_eV": {"r²SCAN": 289.31, "HSE06": 289.35, "PBEsol": 289.37}, "shifts": [{"from": "free GaMe3's C bonded to 3 H and Ga", "eV": {"r²SCAN": -0.26, "HSE06": -0.25, "PBEsol": -0.3}, "initial-state_part_in_r²SCAN_eV": 1.28, "final-state_part_in_r²SCAN_eV": -1.54}], "in_r²SCAN": {"bader_charge_without_and_with_the_hole_e": [-0.39, -1.24], "species'_gain_of_bader_electrons_with_the_hole": 0.3, "correction_for_the_hole's_images_already_included_eV": 3.07}}, {"line": "Si 2p3/2", "atom": "Si4", "which_is": "surface Si bonded to 2 Si, and to C and Ga of the species", "atoms_like_it_with_itself": 1, "bond_lengths_ang": {"Si": [2.36, 2.36], "species C": [1.89], "species Ga": [2.43]}, "height_over_the_clean_face's_outermost_heavy_atom_ang": -1.2, "binding_energy_eV": {"r²SCAN": 105.18, "HSE06": 105.31, "PBEsol": 105.3}, "shifts": [{"from": "the substrate's own line", "eV": {"r²SCAN": -0.36, "HSE06": -0.41, "PBEsol": -0.34}, "initial-state_part_in_r²SCAN_eV": -0.65, "final-state_part_in_r²SCAN_eV": 0.29}], "in_r²SCAN": {"bader_charge_without_and_with_the_hole_e": [0.77, -0.56], "correction_for_the_hole's_images_already_included_eV": 2.53}}, {"line": "F 1s", "atom": "F5", "which_is": "surface F bonded to Si", "atoms_like_it_with_itself": 1, "bond_lengths_ang": {"Si": [1.63]}, "height_over_the_clean_face's_outermost_heavy_atom_ang": 0.0, "binding_energy_eV": {"r²SCAN": 692.91, "HSE06": 692.88, "PBEsol": 692.74}, "in_r²SCAN": {"bader_charge_without_and_with_the_hole_e": [-0.86, -0.08], "correction_for_the_hole's_images_already_included_eV": 2.65}}, {"line": "Si 2p3/2", "atom": "Si6", "which_is": "surface Si bonded to 2 F and 2 Si", "atoms_like_it_with_itself": 1, "bond_lengths_ang": {"F": [1.6, 1.63], "Si": [2.34, 2.34]}, "height_over_the_clean_face's_outermost_heavy_atom_ang": -1.5, "binding_energy_eV": {"r²SCAN": 108.09, "HSE06": 108.27, "PBEsol": 107.92}, "shifts": [{"from": "the substrate's own line", "eV": {"r²SCAN": 2.54, "HSE06": 2.55, "PBEsol": 2.28}, "initial-state_part_in_r²SCAN_eV": 1.73, "final-state_part_in_r²SCAN_eV": 0.81}], "in_r²SCAN": {"bader_charge_without_and_with_the_hole_e": [1.44, 0.82], "correction_for_the_hole's_images_already_included_eV": 2.44}}], "agreement_of_the_functionals": {"shifts_whose_sign_they_agree_on": 4, "shifts_whose_sign_they_disagree_on": 0, "other_shifts_within_0.1_eV_of_zero_in_one_or_more": 1, "their_mean_span": "0.13 eV, or 18% of the shifts' mean size"}, "clean_face's_top_atoms'_binding_energies_in_r²SCAN_eV": ["F bonded to Si, 0.0 Å deep: 691.65", "Si bonded to F and 3 Si, 1.5 Å deep: 106.64", "Si bonded to 4 Si, 2.7 Å deep: 105.44"], "structure": {"about": "In Å, with z along the outward normal. The atoms with lines are numbered, and the rest of the species and the slab's nearest atoms follow.", "cell_ang": [[10.872, 0.0, 0.0], [0.0, 10.872, 0.0], [0.0, 0.0, 24.0]], "atoms": ["Ga1 0.00 0.00 0.00", "C2 -2.08 2.08 -1.24", "C3 1.30 1.13 0.93", "Si4 -0.88 0.89 -2.09", "F5 1.43 -1.44 -0.85", "Si6 1.86 -1.86 -2.36", "H 0.90 2.13 1.09", "H 2.23 1.23 0.37", "H 1.52 0.68 1.90", "C -1.13 -1.29 0.93", "H -2.13 -0.89 1.10", "H -0.68 -1.52 1.89", "H -1.25 -2.22 0.37", "H -1.55 2.81 -0.61", "H -2.61 2.64 -2.01", "H -2.82 1.56 -0.63", "F 2.96 -2.96 -1.98", "Si 0.25 -3.04 -3.58", "Si 3.05 -0.25 -3.57", "Si -2.29 -0.36 -3.52", "Si 0.36 2.29 -3.52", "F -4.07 -6.79 -0.81", "Si -4.31 -6.56 -2.38", "F -1.15 -4.34 -0.85", "F -6.53 -9.71 -0.85", "F 1.79 3.71 -0.88", "F -3.70 -1.78 -0.88", "Si -2.45 -5.72 -3.57", "Si -5.15 -8.42 -3.57", "Si -1.56 -3.92 -2.35", "Si -6.95 -9.30 -2.34", "Si -3.26 -2.17 -2.37", "Si 2.18 3.26 -2.37", "Si -1.01 3.74 -4.82", "Si -3.73 1.01 -4.82"]}, "run_times": ["the ground state of a slab in VASP, in PBEsol and then r²SCAN, with its answer to a field (93 atoms): 494 s on 16 vCPUs (AMD EPYC).", "the ground state of a slab in VASP, in PBEsol and then r²SCAN and then HSE06 (93 atoms): 691 s on 16 vCPUs (AMD EPYC).", "a core hole of a slab in VASP, in PBEsol and then r²SCAN, 6 runs (93 atoms): 220 to 426 s each on 16 vCPUs (AMD EPYC, Intel Xeon).", "a core hole of a slab in VASP, in PBEsol and then r²SCAN and then HSE06, 6 runs (93 atoms): 425 to 584 s each on 16 vCPUs (AMD EPYC, Intel Xeon)."]}